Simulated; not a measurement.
{"formula": "InPSe2S2", "space_group": "P1", "property": "band gap", "method": {"name": "HSE06, without phonons or spin–orbit coupling, but for the values that name the coupling", "program": "dft", "known_error": "In our tests on 150 semiconductors to which it gave 1 to 4 eV, HSE06 missed the measured gap by 0.3 eV on average, and was up to about 1 eV too narrow in ionic ones."}, "notes": ["Coordinates of k are in the reciprocal axes of the conventional cell."], "structure": {"cell": {"a": 5.8, "b": 5.795, "c": 6.107, "alpha": 117.2, "beta": 117.61, "gamma": 90.2}, "sites": [["In", "1a", 0, 0, 0], ["P", "1a", 0.7652, 0.2468, 0.4999], ["Se", "1a", 0.4376, 0.8716, 0.249], ["Se", "1a", 0.6257, 0.5631, 0.7462], ["S", "1a", 0.1092, 0.1698, 0.7384], ["S", "1a", 0.8394, 0.3673, 0.2664]], "relaxed_in": "r²SCAN+rVV10", "starting_structure": "a calculated one from the Open Quantum Materials Database"}, "values": {"band_gap_eV": 2.87, "gap_type": "indirect", "valence_top_at": "zone-boundary point k = (0.5, −0.5, 0)", "conduction_bottom_at": "zone-boundary point k = (0, 0, 0.5)", "least_direct_gap_eV": 3.09, "least_direct_gap_at": "zone-boundary point k = (0.5, −0.5, 0)", "band_gap_with_spin_orbit_eV": 2.87}, "ground_state": {"method": "r²SCAN+rVV10", "program": "dft", "energy_above_hull_meV_per_atom": 26, "band_gap_eV": 2.22, "magnetic_order": "none"}, "notes_on_the_results": {"notes": ["Spin–orbit coupling doesn't change the gap in r²SCAN on this structure, and so is taken not to change HSE06's."]}, "run_times": {"this_property": ["HSE06 single point with band energies (6 atoms, 4×4×4 k-mesh, bands at 1 k-point): 24 s on 16 vCPUs (AMD EPYC).", "r²SCAN single point, 2 runs (6 atoms): 14 s (4×4×4 k-mesh) and 31 s (294 k-points) on 4 vCPUs (AMD EPYC).", "r²SCAN single point with band energies (6 atoms, 4×4×4 k-mesh, bands at 229 k-points): 13 s on 16 vCPUs (AMD EPYC).", "r²SCAN single point with band energies, 2 runs (6 atoms, 4×4×4 k-mesh): 13 s (bands at 15 k-points) and 20 s (bands at 51 k-points) on 4 vCPUs (AMD EPYC).", "r²SCAN+SOC single point with band energies (6 atoms, 4×4×4 k-mesh, with a search for the band edges over many further k-points): 25 s on 16 vCPUs (AMD EPYC).", "Together these used 22 vCPU-minutes.", "Of these, the runs added for a study of the band edges with spin–orbit coupling (methods run: r²SCAN, r²SCAN+SOC) used 15 vCPU-minutes.", "A calculation may also rest on runs that weren't added for it."]}}